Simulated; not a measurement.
{"formula": "WRh3", "space_group": "P6_3/mmc", "property": "surface energy and work function", "of": {"face": "(1 0 -1 1)", "termination": "2 Rh, with WRh at 1.07 Å beneath it as cut"}, "method": {"name": "r²SCAN on a slab", "program": "dft", "known_error": "In our r²SCAN tests, work functions were 0.2 eV too low on average and up to 0.7 (37 faces of 16 crystals), and five elements' mean surface energies within 21% of measurement; compounds' are untested."}, "notes": ["The surface stress is rough: in our test on one face of a metal, it went from 0.8 to 1.9 N/m with the mesh and the thickness.", "The cut breaks 28.5 Rh–Rh (2.68 to 2.73 Å) and 28.5 W–Rh (2.68 to 2.73 Å) bonds per nm², for the two new faces together.", "The slab is bare and stoichiometric. A learned potential (PET-OMat) chose its cut and starting positions, from which r²SCAN relaxed it. A reconstruction may have been missed, and no other thickness was tried.", "The values leave out spin–orbit coupling."], "caution": "The crystal's structure or ground state is in some doubt; see the notes after the results.", "structure": {"cell": {"a": 5.467, "c": 4.34}, "sites": [["W", "2c", "1/3", "2/3", 0.25], ["Rh", "6h", 0.833, 0.666, 0.25]], "relaxed_in": "r²SCAN", "starting_structure": "a measured one from the Crystallography Open Database", "slab": {"atoms": 32, "thickness_A": 12.8, "surface_cell": {"a": 5.47, "b": 6.98, "gamma": 66.9}}}, "values": {"surface_energy_J_per_m2": 2.96, "work_function_eV": 4.44, "tensile_surface_stress_averaged_over_directions_N_per_m": 4.0, "outer_atoms_move_out_from_slab_middle_A": {"Rh": -0.11}}, "ground_state": {"method": "r²SCAN", "program": "dft", "energy_above_hull_meV_per_atom": 0, "magnetic_order": "none"}, "notes_on_the_results": {"notes": ["Another cut of this face gives 3.06 J/m².", "The remaining notes are on the crystal's structure and ground state.", "Learned potentials relaxed some other structures of this formula and put them higher, and DFT didn't calculate them, so one may still be lower."]}, "run_times": {"this_property": ["The learned potential PET-OMat, first guess at the structure, which DFT may not use (8 atoms): 7 s on 4 vCPUs (AMD EPYC).", "The learned potential PET-OMat, screening and relaxations of candidate slabs, 3 runs (at most 112 atoms): from 22 s (1 face) to 1.9 min (12 faces) on 16 vCPUs (Intel Xeon), summing to 3.1 min.", "r²SCAN relaxation in a fixed cell, 4 runs (cell with vacuum): from 20 s (24 atoms, 49 k-points, 3 steps) to 3.5 min (32 atoms, 49 k-points, 6 steps) on 16 vCPUs (AMD EPYC), summing to 7.5 min.", "r²SCAN single point, 4 runs (cell with vacuum): from 13 s (24 atoms, 100 k-points) to 1.8 min (32 atoms, 100 k-points) on 16 vCPUs, summing to 3.9 min.", "r²SCAN single point, 3 runs (8 atoms): from 18 s (1,500 k-points) to 86 s (2,100 k-points) on 4 vCPUs (AMD EPYC), summing to 3.0 min.", "Together these used 4.1 vCPU-hours.", "These runs were for 4 cuts of its faces together."]}}